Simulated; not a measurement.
{"formula": "Cs2NaBiCl6", "space_group": "Fm-3m", "property": "an insulator's quasiparticle gap, as photoemission measures it", "method": {"name": "G₀W₀, starting from the crystal as relaxed in r²SCAN+rVV10", "program": "dft", "settings": {"start": "r²SCAN"}, "as_run": ["G₀W₀ from r²SCAN, by the DFT code, on the structure that r²SCAN+rVV10 relaxed in the DFT code, with the screening's full dependence on frequency and without spin–orbit coupling or phonons."], "by_quantity": ["band gap, least direct gap: G₀W₀ from r²SCAN"], "in_general": "One step of many-body perturbation theory corrects a starting functional's band edges for screened exchange and correlation. Excitons, phonons and spin–orbit coupling, which usually lower absorption edges, are left out. Started from r²SCAN it averaged 0.1 eV above 24 simple solids' measured gaps, and started from HSE06 0.3, scattering by 0.2. From r²SCAN, shallow filled d levels left gaps too narrow, by 1.4 eV in CuCl and 0.5 in ZnO, probably partly because our basis is incomplete. The DFT code calculates the quasiparticle levels. Our own scripts extrapolate them in plane waves and k-points, interpolate the corrections onto the crystal's denser bands, and for heavy atoms may estimate spin–orbit coupling from its effect in r²SCAN."}, "notes": ["G₀W₀ from r²SCAN, by the DFT code, on the structure that r²SCAN+rVV10 relaxed in the DFT code, with the screening's full dependence on frequency and without spin–orbit coupling or phonons."], "caution": "Some of these results are doubtful; see the notes after them.", "values": {"band_gap_by_G₀W₀_from_r²SCAN_in_eV": 6.16, "least_direct_gap_by_G₀W₀_from_r²SCAN_in_eV": 6.37, "excess_of_the_least_direct_gap_over_the_band_gap_by_G₀W₀_from_r²SCAN_in_eV": 0.21}, "structure": {"cell": {"a": 10.767}, "sites": [["Cs", "8c", 0.25, 0.25, 0.25], ["Na", "4a", 0, 0, 0], ["Bi", "4b", 0.5, 0.5, 0.5], ["Cl", "24e", 0.2502, 0, 0]], "relaxed_in": "r²SCAN+rVV10", "starting_structure": "a measured one from the Crystallography Open Database"}, "notes_on_the_results": {"notes": ["Band gap by G₀W₀: 6.16 eV, indirect, from W to L. The least direct gap is 6.37 eV, at L.", "In r²SCAN without rVV10, G₀W₀'s two edge states lie 4.20 eV apart. With bare exact exchange in place of r²SCAN's exchange and correlation they would lie 10.7 eV apart, so screening takes back 4.5 eV. The quasiparticles' weights Z are 0.80 at the top and 0.83 at the bottom.", "Convergence: 16 k-points, with the screening and the empty bands cut off at 100 eV, give an unconverged 5.93 eV. Extrapolating the mesh, from 8 and 16 points, changes that by −0.01 eV. Extrapolating the basis, by runs with harder PAW files and cutoffs of up to 260 eV on a coarser mesh, and by a remainder that is fitted to higher cutoffs in small cells, changes it by +0.24 eV. An edge lies between the mesh's points, where the correction is interpolated. The numerical error is about ±0.10 eV, mostly from carrying the basis's effect from the coarser mesh to the edge states.", "Spin–orbit coupling narrows r²SCAN's gap by 0.99 eV. Its effect varies with k, and applied point by point it would leave G₀W₀ with about 5.21 eV."], "on_the_method": {"caveats": ["An edge lies between the mesh's points, where the correction is interpolated. The numerical error is about ±0.10 eV, mostly from carrying the basis's effect from the coarser mesh to the edge states."], "uncertainty_of_the_calculation": {"band gap": "0.1 eV"}}}, "run_times": {"this_calculation": ["G₀W₀@r²SCAN quasiparticle energies with their ground state, 5 runs (10 atoms): from 9 s (1 k-point, 751 bands, 100 eV screening cutoff) to 28 s (1 k-point, 1,548 bands, 165 eV screening cutoff) on 4 vCPUs (AMD EPYC), summing to 90 s.", "G₀W₀@r²SCAN quasiparticle energies with their ground state (10 atoms, 1 k-point, 3,016 bands, 260 eV screening cutoff): 31 s on 16 vCPUs (Intel Xeon).", "r²SCAN+rVV10 single point with band energies (10 atoms, 3×3×3 k-mesh, bands at 1 k-point): 4 s on 4 vCPUs (AMD EPYC).", "r²SCAN single point, 2 runs (10 atoms): 4 s (3×3×3 k-mesh) and 4 s (5×5×5 k-mesh) on 4 vCPUs (AMD EPYC).", "r²SCAN single point with band energies, 2 runs (10 atoms, 3×3×3 k-mesh): 6 s (bands at 22 k-points) and 10 s (bands at 13 k-points) on 4 vCPUs (AMD EPYC).", "r²SCAN+SOC single point with band energies (10 atoms, 3×3×3 k-mesh, with a search for the band edges over many further k-points): 10 s on 16 vCPUs (Intel Xeon).", "Together these used 19 vCPU-minutes."]}}